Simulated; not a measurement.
{"formula": "Li2CrTiO4", "space_group": "Pnma", "property": "effective masses", "method": {"name": "r²SCAN+U without spin–orbit coupling or phonons, as the bare bands' conductivity masses, averaged over each edge's carriers at 300 K", "program": "The DFT code and BoltzTraP2 26.3.1"}, "notes": ["A carrier's mass is the harmonic mean over directions.", "The distance to the next band is the least at one k-point, among the states within 0.1 eV of the edge.", "A density-of-states mass is that of one band with both spins which would hold as many carriers.", "The moments are held in their order, which a real crystal may have lost at 300 K. Another order, even of nearly the same energy, can halve or double a heavy mass.", "These masses can depend strongly on the U, and with the same U two codes differed by a quarter in one of our tests. Real carriers in such a crystal may hop as small polarons, which are left out.", "Coordinates of k are in the reciprocal axes of the conventional cell.", "The remaining notes are on the crystal's structure and ground state.", "In our tests on oxides, the gap in r²SCAN with a U missed measured ones by 0.5 eV on average, and was about as often too wide as too narrow.", "r²SCAN+U can choose the wrong magnetic order, or give one to a crystal that really has none.", "With a U, an order of the d orbitals can distort a crystal far more than it really does."], "caution": "Some of these results are doubtful; see the notes after them.", "values": {"electron_mass_mₑ": 2.0, "electron_masses_by_direction_mₑ": {"along b": 1.4, "along a": 1.7, "along c": 4.1}, "electron_density_of_states_mass_mₑ": 1.2, "effective_density_of_conduction_states_at_300_K_per_cm3": 3.5e+19, "conduction_bottom_at": "Γ", "distance_to_the_next_conduction_band_of_its_spin_eV": 0.04, "distance_to_the_conduction_bottom_of_the_other_spin_eV": 0.55, "hole_mass_mₑ": 4.7, "hole_masses_by_direction_mₑ": {"along c": 3.0, "along b": 5.6, "along a": 7.5}, "hole_density_of_states_mass_mₑ": 4.6, "effective_density_of_valence_states_at_300_K_per_cm3": 2.5e+20, "valence_top_at": "zone-boundary point k = (0, 0.5, 0)", "distance_to_the_next_valence_band_of_its_spin_eV": 0.0, "distance_to_the_valence_top_of_the_other_spin_eV": 1.57}, "structure": {"cell": {"a": 5.882, "b": 5.93, "c": 8.338}, "sites": [["Li", "4a", 0, 0, 0], ["Li", "4c", 0.2469, 0.25, 0.2436], ["Cr", "4c", 0.2515, 0.25, 0.7549], ["Ti", "4b", 0, 0, 0.5], ["O", "4c", 0.231, 0.25, 0.5103], ["O", "4c", 0.2561, 0.25, 0.9928], ["O", "8d", 0.0016, 0.0194, 0.7472]], "relaxed_in": "r²SCAN+U (U = 1 eV on Cr and 1.4 eV on Ti)", "starting_structure": "a calculated one from the Materials Project"}, "ground_state": {"method": "r²SCAN+U", "program": "dft", "energy_above_hull_meV_per_atom": 37, "magnetic_order": "ferrimagnetic"}, "notes_on_the_results": {"notes": ["Two bands of one spin meet at the valence top, to within 5 meV.", "The gap of these bands, 0.97 eV, is well under HSE06's, 1.82, but HSE06 can overstate the gaps of such compounds, so either may be the nearer.", "The remaining notes are on the crystal's structure and ground state.", "The crystal's relaxation began in space group Imma with 16 atoms in the primitive cell, and didn't keep that symmetry.", "The lowest calculated mixture of competing phases rests on the fitted energy of Cr, with which that metal's compounds are usually off by 0.1 eV for each of its atoms, and seldom by over 0.3. Alloys and other metal-rich compounds of Cr are left out in r²SCAN+U, and one of them might lower the mixture.", "In rougher runs, whose k-points may differ, another magnetic order lies only 1.9 meV per Cr or Ti atom above the one that is given, and has a gap in r²SCAN+U that is about 0.5 eV wider."], "on_the_method": {"known_error": "We have no test on magnets or on bands as narrow as its holes', whose masses depend strongly on the functional and the U, and whose real carriers often hop as small polarons."}}, "run_times": {"this_property": ["r²SCAN+U single point with band energies, 6 runs (32 atoms, 150 k-points, spin-polarised): from 37 s (bands at 1 k-point) to 2.7 min (bands at 320 k-points) on 16 vCPUs (Intel Xeon), summing to 9.8 min.", "BoltzTraP2, band interpolation and Boltzmann transport (32 atoms, 7 bands, 496 irreducible k-points): 5 s on 4 vCPUs (AMD EPYC).", "Together these used 2.6 vCPU-hours."]}}